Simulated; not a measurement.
{"formula": "Y5PtCu2", "space_group": "I4/mcm", "property": "Bader charges", "method": {"name": "r²SCAN, with Bader's analysis of the density", "program": "our DFT code", "known_error": "In our tests on over 100 crystals, our DFT code's and VASP's mean charges of an element differed by 0.01 e in the median, and by about 0.3 e at most, in perchlorates, where our DFT code's match a calculation with all the electrons."}, "notes": ["Sites are numbered by element in the order of the structure's list, and are given only where an element's atoms differ by 0.05 e or more.", "A Bader charge is not an oxidation state: in a salt it's usually smaller, and in an alloy it also counts how the atoms share the space.", "Our own script averages the atoms' charges, and gives any maximum of the density on a bond between two like atoms of a non-metal or metalloid to those atoms.", "Electrons between the atoms, as in an electride, count as an atom's unless the density has a maximum there.", "The values leave out spin–orbit coupling."], "caution": "The crystal's structure or ground state is in some doubt; see the notes after the results.", "structure": {"cell": {"a": 7.055, "c": 15.437}, "sites": [["Y", "4c", 0, 0, 0], ["Y", "16l", 0.174, 0.674, 0.1503], ["Pt", "4a", 0, 0, 0.25], ["Cu", "8h", 0.3804, 0.8804, 0]], "relaxed_in": "r²SCAN", "starting_structure": "a calculated one from the Alexandria database"}, "values": {"mean_charges_e": {"Y": 1.35, "Pt": -3.16, "Cu": -1.79}, "charges_of_unlike_sites_e": {"Y1": 1.25, "Y2": 1.37}, "mean_basin_volumes_Å3": {"Y": 19.1, "Pt": 41.8, "Cu": 27.4}}, "ground_state": {"method": "r²SCAN", "program": "our DFT code", "energy_above_hull_meV_per_atom": 41, "magnetic_order": "ferromagnetic", "kind_of_order_is_decided_in_this_method": false}, "notes_on_the_results": {"notes": ["The remaining notes are on the crystal's structure and ground state.", "The magnetic order is undecided, since a rougher run with opposed spins, which are slight within the atomic spheres, ended near or below parallel spins and wasn't followed up. DFT often gives a metal weak moments that the real one lacks, so this one's may not be real."]}, "run_times": {"this_property": ["Our DFT code, r²SCAN single point with Bader charges (16 atoms, 245 k-points, spin-polarised): 32 s on 16 vCPUs (AMD EPYC)."]}}